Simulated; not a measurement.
{"formula": "Sr3Zn4Al4", "space_group": "I-43m", "property": "Bader charges", "method": {"name": "r²SCAN, with Bader's analysis of the density", "program": "our DFT code", "known_error": "In our tests on over 100 crystals, our DFT code's and VASP's mean charges of an element differed by 0.01 e in the median, and by about 0.3 e at most, in perchlorates, where our DFT code's match a calculation with all the electrons."}, "notes": ["A Bader charge is not an oxidation state: in a salt it's usually smaller, and in an alloy it also counts how the atoms share the space.", "Our own script averages the atoms' charges, and gives any maximum of the density on a bond between two like atoms of a non-metal or metalloid to those atoms.", "Electrons between the atoms, as in an electride, count as an atom's unless the density has a maximum there."], "values": {"mean_charges_e": {"Sr": 1.31, "Zn": -1.5, "Al": 0.52}, "mean_basin_volumes_Å3": {"Sr": 21.2, "Zn": 30.3, "Al": 17.2}}, "structure": {"cell": {"a": 7.98}, "sites": [["Sr", "6b", 0, 0.5, 0.5], ["Zn", "8c", 0.1866, 0.1866, 0.1866], ["Al", "8c", 0.3674, 0.3674, 0.3674]], "relaxed_in": "r²SCAN", "starting_structure": "a calculated one from the Alexandria database"}, "ground_state": {"method": "r²SCAN", "program": "our DFT code", "energy_above_hull_meV_per_atom": 64, "magnetic_order": "none"}, "run_times": {"this_property": ["Our DFT code, r²SCAN single point with Bader charges (11 atoms, 7×7×7 k-mesh): 24 s on 4 vCPUs (AMD EPYC)."]}}